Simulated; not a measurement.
{"formula": "V2C", "space_group": "Pbcn", "property": "relaxed structure and ground state", "method": {"name": "PBE", "program": "dft", "in_general": "The crystal is relaxed with density functional theory in a plane-wave PAW code, using PBE, a GGA functional, with spin. DFT starts from a learned potential's guess (PET-MAD or PET-OMat) where that lies near the starting structure, and from the starting structure too where the guess goes far. A few collinear magnetic orders are tried wherever a moment survives, and the relaxation keeps the starting symmetry unless such an order lowers it. All this is at 0 K, for perfectly ordered crystals, without zero-point energy, spin–orbit coupling, a Hubbard U or long-range dispersion forces."}, "structure": {"cell": {"a": 4.547, "b": 5.73, "c": 5.029}, "sites": [["V", "8d", 0.246, 0.118, 0.0766], ["C", "4c", 0, 0.3729, 0.25]], "relaxed_in": "PBE", "starting_structure": "a measured one from the Crystallography Open Database", "before_relaxation": {"space_group": "Pbcn", "cell": {"a": 4.567, "b": 5.744, "c": 5.026}, "sites": [["V", "8d", 0.247, 0.132, 0.079], ["C", "4c", 0, 0.38, 0.25]]}}, "values": {"volume_Å3_per_atom": 10.92, "density_g_per_cm3": 5.77, "formation_energy_eV_per_atom": -0.492, "band_gap_eV": 0.0, "magnetic_order": "none"}, "measured": ["Measured at an unlisted temperature: a = 4.567 Å, b = 5.744 Å and c = 5.026 Å (Dopovidi Akademii Nauk Ukrains'koi RSR, Seriya A: Fiziko-Matematichni Ta Tekhnichni Nauki 41, 387, 1979; COD 1533881). The relaxed volume is 0.6% smaller. In the measured cell, the relaxed fractional coordinates put every atom within 0.09 Å of its measured place."], "notes_on_the_results": {"notes": ["Relaxed V₂C: space group Pbcn, 12 atoms in the primitive cell, 10.92 Å³ per atom, 5.77 g/cm³", "Neighbours: V has 3 C (1 at 2.01, 1 at 2.02 and 1 at 2.04 Å) and 12 V at 2.73 to 2.93 Å. C has 6 V (2 at 2.01, 2 at 2.02 and 2 at 2.04 Å) [CV₆ octahedron].", "Formation energy: −0.492 eV per atom, from bcc V (space group Im-3m) and graphite (space group P6_3/mmc).", "Magnetism: no moments. No lower state came from starting with parallel or opposed spins.", "Band gap (PBE): none, so it is a metal. The density of states at the Fermi level, averaged over about 0.1 eV, is 0.52 per eV per atom."]}, "run_times": {"this_calculation": ["PBE single point, 10 runs (12 atoms): from 6 s (240 k-points, light settings) to 27 s (240 k-points, spin-polarised, light settings) on 4 vCPUs (AMD EPYC), summing to 2.2 min.", "PBE relaxation (12 atoms, 300 k-points, 6 steps): 5 s on 16 vCPUs (AMD EPYC).", "PBE single point with band energies (12 atoms, 350 k-points, bands at 270 k-points): 6 s on 16 vCPUs (AMD EPYC).", "Together these used 12 vCPU-minutes."]}}